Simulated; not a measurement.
{"formula": "KErMgCl6", "space_group": "P-31c", "property": "relaxed structure and formation energy", "method": {"name": "r²SCAN+rVV10", "program": "our DFT code"}, "notes": ["A learned potential took the relaxation's first steps, and DFT finished it. No distortion of lower symmetry was looked for, except any that an order of spins or orbitals brings, so the crystal may be unstable against one.", "The hull is built from a list of measured and predicted phases of these elements, in the same method. Most of those were relaxed by a learned potential and then loosely by DFT, which in a few left the potential's cell as it was.", "The formation energy is relative to bcc K, hcp Er (taken without spin, though weak 5d moments would lower that metal by about 20 meV per atom in r²SCAN with 4f frozen), hcp Mg and Cl₂ molecules.", "Our list of phases has no other structure of this formula, so none was compared.", "Er is calculated as trivalent, with its 4f electrons held in the core, so their moment and levels are left out. Its PAW file is pslibrary's, regenerated with an added f projector that was set by agreement with VASP.", "Holding 4f in the core leaves false steps in formation energy from one lanthanide to the next. The energy above the hull mostly cancels these steps. A frozen 4f shell overstates the lanthanides' contraction. In our r²SCAN tests against measured cells, insulators' volumes were typically 2% too large with Pr or Nd and 1 to 2% too small with Dy to Tm, against 0.5% too large with Y, La or Lu.", "The gap in r²SCAN+rVV10 is usually too narrow, but the 4f levels that are left out, above all Pr's and Tb's, can really lie inside a wide gap, and make the real one narrower still."], "values": {"formation_energy_eV_per_atom": -2.473, "energy_above_hull_meV_per_atom": 14, "band_gap_eV": 6.01, "gap_is_direct": false, "least_direct_gap_eV": 6.04, "density_g_per_cm3": 2.91, "volume_Å3_per_atom": 28.11, "magnetic_order_without_4f_moments": "none", "dimensions_of_bonding": 3, "is_polar": false, "nearest_neighbours_Å": {"Mg–Cl": 2.51, "Er–Cl": 2.61, "K–Cl": 3.08}, "neighbours": {"K": "6 Cl at 3.08 Å [KCl₆ octahedron]", "Er": "6 Cl at 2.61 Å [ErCl₆ octahedron, angles 81 to 97°]", "Mg": "6 Cl at 2.51 Å [MgCl₆ octahedron, angles 85 to 97°]", "Cl": "1 Mg at 2.51 Å, 1 Er at 2.61 Å and 1 K at 3.08 Å"}, "shortest_distances_of_other_pairs_Å": {"Er–Mg": 3.84}, "lowest_mixture_of_other_formulas": [{"formula": "KEr2Cl7", "space_group": "P2_1/c", "share_of_atoms": 0.37, "formation_energy_eV_per_atom": -2.654, "structure_is_from": "the Materials Project"}, {"formula": "MgCl2", "space_group": "R-3m", "share_of_atoms": 0.333, "formation_energy_eV_per_atom": -2.229, "structure_is_from": "the Materials Project"}, {"formula": "K2ErCl5", "space_group": "Pnma", "share_of_atoms": 0.296, "formation_energy_eV_per_atom": -2.569, "structure_is_by_analogy": true}], "energy_above_that_mixture_meV_per_atom": 14}, "structure": {"cell": {"a": 6.645, "c": 13.231}, "sites": [["K", "2b", 0, 0, 0], ["Er", "2c", "1/3", "2/3", 0.25], ["Mg", "2d", "2/3", "1/3", 0.25], ["Cl", "12i", 0.0115, 0.3766, 0.6399]], "relaxed_in": "r²SCAN+rVV10", "before_relaxation": {"source": "a calculated one from the Alexandria database", "space_group": "P-31c", "cell": {"a": 6.737, "c": 13.897}, "sites": [["K", "2b", 0, 0, 0], ["Er", "2c", "1/3", "2/3", 0.25], ["Mg", "2d", "2/3", "1/3", 0.25], ["Cl", "12i", 0.0106, 0.378, 0.6444]]}}, "notes_on_the_results": {"notes": ["Through its 6 Cl, Er shares edges with 3 Mg. Through its 6 Cl, Mg shares edges with 3 Er. That count leaves out K.", "The relaxed crystal is itself among the listed phases, one from Alexandria.", "No moments survive from a start with parallel spins.", "The band gap is indirect, from M to Γ. The least direct gap lies at Γ."], "on_the_method": {"known_error": "On compounds with a large volume per atom in our tests, it missed measured formation enthalpies by 0.06 eV per atom and volumes by 1.7% on average. Its competing phases and elements may have used any of our builds. Put on one zero, their energies agreed within 0.13 meV per atom in nine of ten, but about one magnetic run in fifty ended in another state."}}, "run_times": {"relaxation_and_ground_state": ["The learned potential PET-OMat, first guess at the structure, which DFT may not use (18 atoms): 12 s on 4 vCPUs (AMD EPYC).", "Our DFT code, r²SCAN+rVV10 single point (18 atoms, 32 k-points, spin-polarised): 31 s on 4 vCPUs (Intel Xeon).", "Our DFT code, r²SCAN+rVV10 single point (18 atoms, 108 k-points): 10 s on 16 vCPUs (Intel Xeon).", "Our DFT code, r²SCAN+rVV10 relaxation (18 atoms, 32 k-points, 7 steps): 10 s on 16 vCPUs (Intel Xeon).", "Our DFT code, r²SCAN+rVV10 single point with band energies, 2 runs (18 atoms, 32 k-points): 10 s (bands at 30 k-points) and 12 s (bands at 33 k-points) on 16 vCPUs (Intel Xeon).", "Together these used 14 vCPU-minutes."]}}